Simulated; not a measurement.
{"formula": "DyCrTeO6", "space_group": "P-31c", "property": "band gap and magnetic moments under pressure", "method": {"name": "r²SCAN+U (U = 1 eV on Cr), from cells of slightly less and more volume with the shape and atoms relaxed, at 0 K", "program": "our DFT code", "known_error": "In our tests of r²SCAN on nine mostly stiff crystals without moments, the gap's dE/d ln V was on average 1.0 eV from the measured one and its dE/dP 7 meV per GPa, though a soft crystal's error per GPa can be many times that, and those tests say nothing of a magnet's slopes; none of those tests used our PAW files with 4f in the core."}, "notes": ["With 4f held in the core, the band edges are those of the other electrons, and the real crystal may have a 4f level between them.", "The slopes leave out spin–orbit coupling, which can change them.", "The remaining notes are on the crystal's structure and ground state.", "Dy is calculated as trivalent, with its 4f electrons held in the core, so their moment and levels are left out. Its PAW file is pslibrary's, regenerated with an added f projector that was set by agreement with VASP.", "In our tests on oxides, the gap in r²SCAN with a U missed measured ones by 0.5 eV on average, and was about as often too wide as too narrow.", "The ground state's values with spin–orbit coupling are our DFT code's without it, plus the changes that VASP finds in r²SCAN+U, since our DFT code can't add it with our PAW files that hold 4f electrons in the core.", "r²SCAN+U can choose the wrong magnetic order, or give one to a crystal that really has none."], "caution": "Some of these results are doubtful; see the notes after them.", "structure": {"cell": {"a": 5.119, "c": 9.716}, "sites": [["Dy", "2b", 0, 0, 0], ["Cr", "2c", "1/3", "2/3", 0.25], ["Te", "2d", "2/3", "1/3", 0.25], ["O", "12i", 0.009, 0.3653, 0.6401]], "relaxed_in": "r²SCAN+U (U = 1 eV on Cr)", "starting_structure": "a calculated one from the Materials Project"}, "values": {"gap_slope_with_pressure_meV_per_GPa": 20.7, "gap_slope_with_log_volume_eV": -3.34, "least_direct_gap_slope_with_log_volume_eV": null, "log_moment_slope_with_log_volume": 0.12, "hydrostatic_bulk_modulus_GPa": 161}, "ground_state": {"method": "r²SCAN+U", "program": "our DFT code", "energy_above_hull_meV_per_atom": 0, "band_gap_eV": 3.2, "band_gap_with_spin_orbit_eV": 3.19, "magnetic_order_without_4f_moments": "antiferromagnetic"}, "notes_on_the_results": {"notes": ["With 2% less and more volume (steps of 0.02 in ln V), and the shape and atoms relaxed, in the same magnetic order, the pressure changes by +3.36 and −3.09 GPa, which is a bulk modulus of 161 GPa. Each 1% of volume changes a by 0.23% and c by 0.54%.", "The r²SCAN+U gap changes by +66 meV when squeezed and by −67 meV when stretched, so dE/d ln V is −3.34 eV and dE/dP is 20.7 meV per GPa.", "The least direct gap changes by +42 meV when squeezed and by −71 meV when stretched. Those make no single slope. The squeezed side alone gives a dE/d ln V of −2.10 eV and the stretched side −3.56, and neither counts as a result.", "The integral of the spin density's size, which is 0.35 μB per atom, changes by −0.25% when squeezed and by +0.25% when stretched, so d ln m/d ln V is 0.12.", "The remaining notes are on the crystal's structure and ground state.", "Learned potentials relaxed some other structures of this formula and put them higher, and DFT didn't calculate them, so one may still be lower."]}, "run_times": {"this_property": ["Our DFT code, r²SCAN+U relaxation in a fixed cell, 7 runs (36 atoms, 90 k-points, spin-polarised): from 60 s (2 steps) to 2.0 min (5 steps) on 16 vCPUs (AMD EPYC), summing to 11 min.", "Our DFT code, r²SCAN+U single point with band energies, 3 runs (36 atoms, 90 k-points, bands at 63 k-points, spin-polarised): 53 to 61 s each on 16 vCPUs (AMD EPYC), summing to 2.8 min.", "Together these used 3.6 vCPU-hours."]}}